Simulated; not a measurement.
{"formula": "WO2", "space_group": "Fm-3m", "property": "band gap", "method": {"name": "HSE06, without phonons or spin–orbit coupling", "program": "dft", "known_error": "In our one test on a magnet of a 4d or 5d metal HSE06's gap was about 2 eV wider than the measured one, and in 44 magnetic insulators of 3d metals it missed by 0.7 eV on average."}, "notes": ["Those differ slightly, which adds to the error of any difference between the runs, and can by itself fail a check.", "The least direct gap is taken within one spin.", "HSE06's band edges were sought on its k-mesh, at points where the ground state's bands lie at or near their edges, and where its own levels pointed to a narrower gap. So a place that symmetry doesn't fix is usually taken from those bands, and is only rough.", "Spin–orbit coupling, which is left out, may change this gap.", "An atomic sphere holds only a third to three quarters of a 4d or 5d ion's spin.", "Coordinates of k are in the reciprocal axes of the conventional cell.", "The remaining notes are on the crystal's structure and ground state.", "The gap in r²SCAN+U may be too narrow, but a U on Mo or W can also open a gap in a crystal that is really a metal.", "The magnetic orders were compared without spin–orbit coupling, which is strong on W, and can change which is lowest.", "r²SCAN+U can choose the wrong magnetic order, or give one to a crystal that really has none."], "caution": "Some of these results are doubtful; see the notes after them.", "structure": {"cell": {"a": 4.956}, "sites": [["W", "4a", 0, 0, 0], ["O", "8c", 0.25, 0.25, 0.25]], "relaxed_in": "r²SCAN+U (U = 3 eV on W)", "starting_structure": "a calculated one from the Alexandria database"}, "values": {"band_gap_eV": 2.29, "gap_type": "between opposite spins", "valence_top_at": "W", "conduction_bottom_at": "Γ", "least_direct_gap_eV": 3.82, "least_direct_gap_at": "near k = (1, 0.41, 0)", "band_gap_with_spin_orbit_eV": null, "sizes_of_the_largest_moments_within_atomic_spheres_μB": {"W": 1.12}}, "ground_state": {"method": "r²SCAN+U", "program": "dft", "energy_above_hull_meV_per_atom": 0, "band_gap_eV": 3.29, "band_gap_with_spin_orbit_eV": 3.25, "magnetic_order": "ferromagnetic"}, "notes_on_the_results": {"notes": ["The valence top is in the majority spin, and the conduction bottom in the other.", "HSE06 can hold up moments and open a false gap in a compound of a 4d or 5d metal that is really a metal, as many ruthenates and molybdates are.", "HSE06 with spin–orbit coupling isn't set up here for magnets. The change that the coupling makes in r²SCAN+U would leave a gap of 2.25 eV, but what it does to this partly filled shell there needn't hold in HSE06.", "The remaining notes are on the crystal's structure and ground state.", "One compound that might be among its lowest competing phases, W₈O₂₁ (from the Materials Project, space group Pbam, with 116 atoms in its primitive cell), went uncalculated, so the energy above the hull may be too low.", "The lowest calculated mixture of competing phases rests on the fitted energy of W, with which that metal's compounds are usually off by 0.1 eV for each of its atoms, and seldom by over 0.3. Alloys and other metal-rich compounds of W are left out in r²SCAN+U, and one of them might lower the mixture."]}, "run_times": {"this_property": ["HSE06 single point with band energies (3 atoms, 6×6×6 k-mesh, bands at 5 k-points, spin-polarised): 8 s on 16 vCPUs (AMD EPYC).", "PBEsol+U single point, 2 runs (3 atoms, 4×4×4 k-mesh, spin-polarised): 5 s each on 4 vCPUs (AMD EPYC).", "PBEsol+U search for the lowest filling of the orbitals (3 atoms, 4×4×4 k-mesh, spin-polarised, light settings): 2 s on 4 vCPUs (AMD EPYC).", "HSE06 single point with band energies (3 atoms, 6×6×6 k-mesh, bands at 5 k-points, spin-polarised): 38 s on 16 vCPUs (AMD EPYC).", "Together these used 13 vCPU-minutes."]}}